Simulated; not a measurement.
{"formula": "Gd2W3O12", "space_group": "C2/c", "property": "electric field gradients and quadrupole couplings", "method": {"name": "r²SCAN", "program": "dft", "known_error": "In our tests on 74 crystals, none a known magnet or with a U, 83 quadrupole couplings lay typically 10% from the measured ones, but small ones can be far off, and in four salts with nearly degenerate d orbitals Fe's Mössbauer splittings were mostly 1.6 to 3 times too large."}, "notes": ["The gradients are for atoms at rest. Vzz is the tensor's principal value of largest size. A coupling is the size of eQVzz/h, for the isotope's tabulated quadrupole moment Q (Stone, IAEA, INDC(NDS)-0833, 2021). A site's number counts its element's sites in the structure's order.", "Spin–orbit coupling is left out, which can move the gradients at and beside Gd and W. In our tests it moved some heavy elements' by next to nothing, and Bi's in Bi₂Se₃ by over half.", "The gradient at Gd is less sure than the known error says: in our tests on three metals, Gd's was 0.4 to 1.6 times the measured one.", "We haven't compared a gradient at W1 and W2 with measurement, so the known error doesn't cover it.", "The gradients are those of the magnetic state, whose order, uneven filling of the orbitals or slight distortion can give a site a gradient or an asymmetry that the structure's symmetry forbids. Where it makes a site's atoms differ, the largest is given. An NQR line leaves out the hyperfine field of that order, which would split it.", "The remaining notes are on the crystal's structure and ground state.", "In a wide-gap oxide of Ti, V, Nb, Ta, Mo or W, the gap in r²SCAN is typically 0 to 15% below the measured edge of absorption, by our tests.", "r²SCAN can choose the wrong magnetic order, or give one to a crystal that really has none."], "caution": "Some of these results are doubtful; see the notes after them.", "values": {"sites": {"Gd": {"Vzz_1e21_V_per_m2": -4.36, "asymmetry": 0.38, "isotope": "155Gd", "quadrupole_coupling_size_MHz": 134, "highest_NQR_line_MHz": 68.5}, "W1": {"Vzz_1e21_V_per_m2": -24.6, "asymmetry": 0.55}, "W2": {"Vzz_1e21_V_per_m2": 29.3, "asymmetry": 0.71}, "O1": {"Vzz_1e21_V_per_m2": -2.97, "asymmetry": 0.83, "Vzz_axis": "at 80° to its shortest bond (to W)", "isotope": "17O", "quadrupole_coupling_size_MHz": 1.84, "highest_NQR_line_MHz": 0.5}, "O2": {"Vzz_1e21_V_per_m2": 3.6, "asymmetry": 0.16, "Vzz_axis": "towards a neighbouring W", "isotope": "17O", "quadrupole_coupling_size_MHz": 2.23, "highest_NQR_line_MHz": 0.665}, "O3": {"Vzz_1e21_V_per_m2": 3.0, "asymmetry": 0.53, "Vzz_axis": "at 13° to its shortest bond (to W)", "isotope": "17O", "quadrupole_coupling_size_MHz": 1.85, "highest_NQR_line_MHz": 0.53}, "O4": {"Vzz_1e21_V_per_m2": 2.3, "asymmetry": 0.54, "Vzz_axis": "at 18° to its shortest bond (to W)", "isotope": "17O", "quadrupole_coupling_size_MHz": 1.42, "highest_NQR_line_MHz": 0.405}, "O5": {"Vzz_1e21_V_per_m2": 2.03, "asymmetry": 0.45, "Vzz_axis": "towards a neighbouring W", "isotope": "17O", "quadrupole_coupling_size_MHz": 1.26, "highest_NQR_line_MHz": 0.364}, "O6": {"Vzz_1e21_V_per_m2": -1.0, "asymmetry": 0.56, "Vzz_axis": "at 83° to its shortest bond (to W)", "isotope": "17O", "quadrupole_coupling_size_MHz": 0.618, "highest_NQR_line_MHz": 0.176}}}, "structure": {"cell": {"a": 7.67, "b": 11.437, "c": 11.44, "beta": 109.84}, "sites": [["Gd", "8f", 0.1779, 0.1267, 0.0933], ["W", "4e", 0, 0.8816, 0.25], ["W", "8f", 0.1564, 0.3574, 0.5516], ["O", "8f", 0.0132, 0.041, 0.891], ["O", "8f", 0.0722, 0.2986, 0.9587], ["O", "8f", 0.1125, 0.2128, 0.4228], ["O", "8f", 0.1382, 0.4665, 0.4412], ["O", "8f", 0.1967, 0.2081, 0.7798], ["O", "8f", 0.2253, 0.4301, 0.6985]], "relaxed_in": "r²SCAN", "starting_structure": "a calculated one from the Materials Project"}, "ground_state": {"method": "r²SCAN", "program": "dft", "energy_above_hull_meV_per_atom": 0, "magnetic_order": "ferromagnetic", "kind_of_order_is_decided_in_this_method": false}, "notes_on_the_results": {"notes": ["By Löwdin's projections, O1's p orbital along the axis of Vzz holds 1.69 electrons, and the two across it 1.61 each on average; O2's p orbital along the axis of Vzz holds 1.56 electrons, and the two across it 1.69 each on average; O3's p orbital along the axis of Vzz holds 1.58 electrons, and the two across it 1.69 each on average. These counts move charge from anions to cations, so they compare only between sites with like neighbours, and to about 0.03 electron. In our tests an imbalance of under 0.2 electron followed the gradient poorly.", "Where the asymmetry is near 1, Vzz's sign and axis say little.", "The remaining notes are on the crystal's structure and ground state.", "Learned potentials relaxed some other structures of this formula and put them higher, and DFT didn't calculate them, so one may still be lower.", "The magnetic order is undecided, since the lowest states are too close to rank with confidence.", "The gap depends on the order: in r²SCAN and on the same k-points, another state, with opposed spins and no net moment, has a gap that is 0.05 eV wider."]}, "run_times": {"this_property": ["r²SCAN single point with electric field gradients (34 atoms, 96 k-points, spin-polarised): 1.9 min on 16 vCPUs (AMD EPYC).", "r²SCAN single point (34 atoms, 96 k-points, spin-polarised): 1.9 min on 16 vCPUs (AMD EPYC).", "Together these used 61 vCPU-minutes."]}}